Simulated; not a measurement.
{"formula": "KGe3TaO9", "space_group": "P-6c2", "property": "surface energy and band edges", "of": {"face": "(1 1 -2 0)", "terminations": ["O, with Ge at 0.11 Å beneath it as cut", "2 O, with 2 O at 0.12 Å and GeO at 0.38 Å beneath it as cut"]}, "method": {"name": "r²SCAN on a slab", "program": "dft"}, "notes": ["The cut breaks 8.1 K–O (2.93 to 3.56 Å), 4.9 Ge–O (1.73 to 1.76 Å) and 1.6 Ta–O (1.97 Å) bonds per nm², for the two new faces together.", "The slab's two sides differ, so its energy and stress are their means, and any pair of numbers is in the order of the terminations.", "The slab is bare and stoichiometric. A learned potential (PET-OMat) chose its cut.", "The values leave out spin–orbit coupling.", "The remaining notes are on the crystal's structure and ground state.", "In a wide-gap oxide of Ti, V, Nb, Ta, Mo or W, the gap in r²SCAN is typically 0 to 15% below the measured edge of absorption, by our tests."], "caution": "Some of these results are doubtful; see the notes after them.", "values": {"mean_surface_energy_J_per_m2": null, "ionisation_energy_eV": null, "electron_affinity_eV": null}, "structure": {"cell": {"a": 6.99, "c": 10.215}, "sites": [["K", "2a", 0, 0, 0], ["Ge", "6k", 0.4485, 0.0429, 0.25], ["Ta", "2c", "1/3", "2/3", 0], ["O", "6k", 0.4013, 0.2676, 0.25], ["O", "12l", 0.1066, 0.429, 0.1099]], "relaxed_in": "r²SCAN", "starting_structure": "a measured one from the Crystallography Open Database", "slab": {"atoms": 140, "thickness_A": 17.5, "surface_cell": {"a": 10.22, "b": 12.11, "gamma": 90.0}}}, "ground_state": {"method": "r²SCAN", "program": "dft", "energy_above_hull_meV_per_atom": 12, "magnetic_order": "none"}, "notes_on_the_results": {"notes": ["As cut, the slab has an electric field inside, from a polar cut or from charge that passes between its sides, and it wasn't relaxed. Another termination of this face needn't have one. Such a field tilts a slab's levels, and makes its energy depend on its thickness. So its figures are unreliable, and none is given as a value."], "on_the_method": {"known_error": "None applies, since it gives no value."}}, "run_times": {"this_property": ["The learned potential PET-OMat, first guess at the structure, which DFT may not use (28 atoms): 14 s on 4 vCPUs (AMD EPYC).", "The learned potential PET-OMat, screening and relaxations of candidate slabs, 8 runs: from 8 s (at most 128 atoms) to 18 min (at most 128 atoms, 9 faces) on 16 vCPUs, summing to 57 min.", "r²SCAN single point, 31 runs: from 15 s (56 atoms, 18 k-points) to 17 min (224 atoms, 18 k-points, cell with vacuum) on 16 vCPUs (AMD EPYC), summing to 2.6 h.", "r²SCAN single point, 3 runs (28 atoms): from 32 s (28 k-points) to 48 s (42 k-points) on 4 vCPUs (AMD EPYC), summing to 1.9 min.", "r²SCAN relaxation in a fixed cell, 3 runs (cell with vacuum): from 6.2 min (140 atoms, 2 k-points, 26 steps) to 21 min (224 atoms, 8 k-points, 14 steps) on 16 vCPUs, summing to 35 min.", "r²SCAN single point with band energies (224 atoms, 18 k-points, bands at 10 k-points, cell with vacuum): 11 min on 32 vCPUs (AMD EPYC).", "r²SCAN single point with band energies (28 atoms, 18 k-points, bands at 1 k-point): 15 s on 4 vCPUs (AMD EPYC).", "HSE06 single point with band energies (28 atoms, 18 k-points, bands at 1 k-point): 38 s on 16 vCPUs (AMD EPYC).", "Together these used 72 vCPU-hours.", "These runs were for 9 cuts of its faces together."]}}